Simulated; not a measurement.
{"formula": "Ca2SeS", "space_group": "P4/mmm", "property": "elastic stiffness", "method": {"name": "r²SCAN, from the stresses under strains of about 1% with the atoms relaxed, at 0 K", "program": "dft", "known_error": "In our tests of r²SCAN on semiconductors and insulators without moments, the bulk modulus was typically 6% from the measured one (167 crystals), and the shear modulus 4%, mostly too high (57)."}, "notes": ["The constants are the independent ones, in Voigt's notation, with x along a and y in the plane of a and b.", "The first three moduli are a polycrystal's, as Hill's means of Reuss's and Voigt's bounds, and they give the sound speeds and the Debye temperature. The hydrostatic bulk modulus is a single crystal's, in the limit of zero pressure. The minimum conductivity is Cahill's estimate of what vibrations alone would carry in the same solid fully disordered, at high temperature, and isn't the crystal's.", "An elastically stable crystal can still have unstable vibrations.", "The remaining notes are on the crystal's structure and ground state.", "The gap in r²SCAN is typically 20 to 30% too narrow, by our tests."], "caution": "The crystal's structure or ground state is in some doubt; see the notes after the results.", "values": {"bulk_modulus_GPa": 56.2, "shear_modulus_GPa": 39.3, "young_modulus_GPa": 95.7, "poisson_ratio": 0.22, "elastically_stable": true, "elastic_constants_GPa": {"C11": 106, "C12": 40.6, "C13": 21.7, "C33": 126, "C44": 32.6, "C66": 51.8}, "density_g_per_cm3": 3.22, "hydrostatic_bulk_modulus_GPa": 56.2, "bulk_modulus_bounds_GPa": [56.2, 56.2], "shear_modulus_bounds_GPa": [38.3, 40.3], "universal_anisotropy_index": 0.26, "bulk_over_shear_modulus": 1.43, "young_moduli_along_x_y_z_GPa": [89.3, 89.3, 119], "linear_compressibilities_along_x_y_z_per_TPa": [5.93, 5.93, 5.92], "longitudinal_sound_speed_km_per_s": 5.81, "transverse_sound_speed_km_per_s": 3.49, "mean_sound_speed_km_per_s": 3.86, "debye_temperature_K": 395, "minimum_lattice_thermal_conductivity_W_per_m_K": 0.84}, "structure": {"cell": {"a": 4.115, "c": 5.819}, "sites": [["Ca", "1a", 0, 0, 0], ["Ca", "1d", 0.5, 0.5, 0.5], ["Se", "1b", 0, 0, 0.5], ["S", "1c", 0.5, 0.5, 0]], "relaxed_in": "r²SCAN", "starting_structure": "a calculated one from the Alexandria database"}, "ground_state": {"method": "r²SCAN", "program": "dft", "energy_above_hull_meV_per_atom": 16, "magnetic_order": "none"}, "notes_on_the_results": {"notes": ["The remaining notes are on the crystal's structure and ground state.", "Another structure of this formula, one from Alexandria in space group R-3m, lies 9 meV per atom below the crystal."]}, "run_times": {"this_property": ["r²SCAN relaxation in a fixed cell for the elastic constants, 4 runs (4 atoms, 245 k-points, 1 step): 6 to 11 s each on 4 vCPUs (Intel Xeon), summing to 31 s."]}}